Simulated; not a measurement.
{"formula": "CaCu3Mn2Ti2O12", "space_group": "Im-3", "property": "random alloy", "of": {"alloy": "CaCu3(Mn1-xTix)4O12", "x": 0.5}, "method": {"name": "r²SCAN+U (U = 1.7 eV on Mn and 1.4 eV on Ti) on a special quasirandom cell of 80 atoms, at 0 K and without the entropy of mixing; the gap is HSE06's without spin–orbit coupling, from that cell's highest filled level to its lowest empty one", "program": "The DFT code, and icet 4.0 for the arrangement", "known_error": "In our tests on 44 magnetic insulators of 3d metals, HSE06 missed the measured gap, mostly an edge of absorption, by 0.7 eV on average, and was usually too wide."}, "notes": ["The gap is that of one small arrangement, whose outermost levels may lie on a few atoms, so it can differ in a larger cell.", "HSE06 can hold up the moments of an open d shell, and open a false gap in a compound that is really a metal, or make a real gap far too wide.", "r²SCAN+U can choose the wrong magnetic order for an end member, or give one to a crystal that really has none.", "The distances are means over each shared site's 6 nearest atoms.", "The TiO₂ on the hull lies 8 meV per atom below its usual form, which is in space group P4_2/mnm (COD 9001681).", "r²SCAN binds monovalent Cu in oxides too weakly against divalent Cu and the metal, by about 0.1 eV for each Cu atom in our test against measurement. So it makes Cu₂O unstable against CuO and Cu, though the real one is stable."], "structure": {"cell": {"a": 7.297}, "sites": [["Ca", "2a", 0, 0, 0], ["Cu", "6b", 0, 0.5, 0.5], [{"Mn": 0.5, "Ti": 0.5}, "8c", 0.25, 0.25, 0.25], ["O", "24g", 0, 0.1798, 0.3026]], "relaxed_in": "r²SCAN+U", "starting_structure": "one between the relaxed CaCu3Mn4O12 and CaCu3Ti4O12, both begun in the structure of CaCu3Mn4O12, which is a measured one from the Crystallography Open Database"}, "values": {"band_gap_eV": 1.58, "mixing_energy_meV_per_atom": -1.1, "interaction_parameter_eV_per_shared_site": -0.022, "formation_energy_eV_per_atom": -2.164, "net_spin_moment_μB_per_atom": 0.15, "mean_sizes_of_spin_moments_in_atomic_spheres_μB": {"Cu": 0.64, "Mn": 2.57, "O": 0.07}, "density_g_per_cm3": 5.37, "volume_Å3_per_atom": 9.71, "volume_above_vegards_law_percent": 0.0, "mean_nearest_neighbour_distances_Å": {"Mn–O": 1.91, "Ti–O": 1.96}}, "ground_state": {"method": "r²SCAN+U", "program": "dft", "energy_above_hull_meV_per_atom": 8}, "notes_on_the_results": {"notes": ["Among measured and predicted phases the hull is of Ca2Mn3O8 (C2/m), CuO (C2/c), TiO2 (I4_1/amd) and MnO2 (P4_2/mnm), and lies 9 meV per atom below the end members in this structure, from which the mixing energy is taken.", "The cell's spins were started in the ferrimagnetic order that was found for CaCu3Mn4O12, with its ions' orbitals filled as in the end members. Another cell, which was started in CaCu3Ti4O12's order, gave a mixing energy of 5.7 meV per atom, at x = 0.5. No other start was tried, so a lower state may exist, and a real alloy's spins may be disordered. The mixing energy is taken from each end member's own lowest state, which for CaCu3Ti4O12 is antiferromagnetic.", "Of its spins, 12 of the 12 on Cu ended against the net moment, and none had turned over.", "The structure is the supercell's average, in CaCu3Mn4O12's symmetry, and the atoms lie up to 0.07 Å from its sites. A learned potential took the relaxation's first steps, and DFT finished it.", "The formation energy is relative to fcc Ca, fcc Cu, Mn's fitted energy, Ti's fitted energy and O₂'s fitted energy."]}, "run_times": {"this_property": ["r²SCAN+U single point, 13 runs (20 atoms): from 7 s (3×3×3 k-mesh, spin-polarised, light settings) to 49 s (4×4×4 k-mesh, spin-polarised) on 4 vCPUs (AMD EPYC), summing to 4.6 min.", "r²SCAN+U single point, 14 runs (spin-polarised): from 12 s (20 atoms, 6×6×6 k-mesh, light settings) to 51 s (40 atoms, 108 k-points, light settings) on 16 vCPUs (AMD EPYC), summing to 5.8 min.", "r²SCAN+U search for the lowest filling of the orbitals, 2 runs (20 atoms, 3×3×3 k-mesh, spin-polarised, light settings): 10 to 21 s each on 4 vCPUs (AMD EPYC).", "r²SCAN+U relaxation, 3 runs (spin-polarised): from 15 s (20 atoms, 6×6×6 k-mesh, 6 steps) to 50 s (40 atoms, 54 k-points, 8 steps) on 16 vCPUs (AMD EPYC), summing to 84 s.", "r²SCAN+U single point, 2 runs (20 atoms, 3×3×3 k-mesh, spin-polarised, light settings): 15 to 16 s each on 4 vCPUs (AMD EPYC).", "r²SCAN+U single point with band energies, 3 runs (20 atoms, 8×8×8 k-mesh, spin-polarised): from 11 s (bands at 14 k-points) to 17 s (bands at 91 k-points) on 16 vCPUs (AMD EPYC), summing to 41 s.", "The learned potential PET-MAD, first guess at the structure, which DFT may not use (20 atoms): 12 s on 4 vCPUs (AMD EPYC).", "r²SCAN+U single point, 5 runs (20 atoms): from 8 s (5×5×5 k-mesh, light settings) to 22 s (6×6×6 k-mesh, spin-polarised) on 4 vCPUs (AMD EPYC), summing to 70 s.", "r²SCAN+U single point, 6 runs (spin-polarised): from 8 s (20 atoms, 5×5×5 k-mesh, light settings) to 11 min (80 atoms, 5×5×5 k-mesh) on 16 vCPUs (AMD EPYC), summing to 22 min.", "r²SCAN+U relaxation, 3 runs (spin-polarised): from 12 s (20 atoms, 5×5×5 k-mesh, 5 steps) to 8.4 min (80 atoms, 60 k-points, 4 steps) on 16 vCPUs (AMD EPYC), summing to 16 min.", "r²SCAN+U single point with band energies, 5 runs (spin-polarised): from 25 s (40 atoms, 108 k-points, bands at 10 k-points) to 17 min (80 atoms, 5×5×5 k-mesh, bands at 77 k-points) on 16 vCPUs (AMD EPYC), summing to 45 min.", "The learned potential PET-OMat, relaxations of the shaken end members, with the choice of their supercell, 2 runs (80 atoms): 29 to 34 s each on 4 vCPUs (AMD EPYC).", "icet and the learned potential PET-OMat, search for a special quasirandom structure, and its relaxation to start DFT from, 2 runs (80 atoms): 58 to 63 s each on 4 vCPUs (AMD EPYC).", "r²SCAN+U relaxation, with its SCF unconverged (80 atoms, 60 k-points, spin-polarised): 30 min on 32 vCPUs (AMD EPYC).", "r²SCAN+U relaxation, unconverged (80 atoms, 60 k-points, spin-polarised, 6 steps): 6.2 h on 32 vCPUs (Intel Xeon).", "r²SCAN+U relaxation, unconverged (80 atoms, 60 k-points, spin-polarised, 7 steps): 24 min on 16 vCPUs (AMD EPYC).", "HSE06 single point (80 atoms, 8 k-points, spin-polarised): 2.6 min on 32 vCPUs (AMD EPYC).", "Together these used 247 vCPU-hours.", "Its runs, timed or not, include those on its pure end members."]}}